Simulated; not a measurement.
{"formula": "Rb4SrNp3O12", "space_group": "Im-3m", "property": "altermagnetism and spin splitting", "method": {"name": "r²SCAN+U (U = 1 eV on Np)", "program": "dft", "known_error": "Its classing of a given order agreed with a second analysis for all 137 antiferromagnets in our tests, so it is as sure as the calculated order and structure."}, "notes": ["In the calculated order, spins are opposed in all of the Np–Np pairs at 4.36 Å and in none at 6.16 Å. The real crystal's pattern can be another.", "The values leave out spin–orbit coupling.", "The remaining notes are on the crystal's structure and ground state.", "The moments on neptunium are the spins alone, without the orbital moment, which opposes the spin and is usually as large or larger. The real moments on neptunium, and their order, may be quite different, or they may vanish.", "With spin–orbit coupling a gap in r²SCAN+U is usually too narrow, so it needn't be nearer the real one than the gap without.", "r²SCAN+U can choose the wrong magnetic order, or give one to a crystal that really has none."], "caution": "The crystal's structure or ground state is in some doubt; see the notes after the results.", "structure": {"cell": {"a": 8.713}, "sites": [["Rb", "8c", 0.25, 0.25, 0.25], ["Sr", "2a", 0, 0, 0], ["Np", "6b", 0, 0.5, 0.5], ["O", "12d", 0.25, 0, 0.5], ["O", "12e", 0.2812, 0, 0]], "relaxed_in": "r²SCAN+U (U = 1 eV on Np)", "starting_structure": "a calculated one from the Alexandria database"}, "values": {"is_altermagnet": false, "largest_spin_moment_within_a_sphere_μB": 0.97}, "ground_state": {"method": "r²SCAN+U", "program": "dft", "energy_above_hull_meV_per_atom": 0, "magnetic_order": "antiferromagnetic"}, "notes_on_the_results": {"notes": ["It isn't an altermagnet, since a translation takes one spin's atoms to the other's, which makes the two spins' bands the same at every k-point. None of the orders that were searched is one.", "The remaining notes are on the crystal's structure and ground state.", "The ground state's band edges weren't searched for again with spin–orbit coupling, so its gap with that may be too wide."]}}